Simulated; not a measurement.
{"property": "binding of a point defect to a dislocation", "host": "SiC", "host_structure": "zinc-blende", "dislocation": "90° Shockley partial", "burgers_vector": "1/6⟨112⟩, 1.78 Å long", "line": "⟨110⟩", "glide_plane": "{111}", "core": "C core", "form": "glide set, with the double-period reconstruction", "defect": "Sn in place of Si", "series": ["Substitutes for Si, and its vacancy, at the 90° Shockley partial (C core; double period) in 3C-SiC, by defect", "Sn in place of Si at the dislocations of 3C-SiC, by dislocation"], "definition": "The defect's energy in the perfect crystal less that at its best place found at the core, each over the same cell without it, so that a positive value means attraction. The defect is defined by the atoms added and removed, and may take any shape. The main value has the Fermi level at the middle of each method's own gap, and on each side the charge that HSE06 makes stable there, among those found. The cores' own bands keep their filling.", "cell": "A periodic cell of 576 atoms, 12.3 Å long along the line, has two straight dislocations of opposite sign, joined by a ribbon of intrinsic stacking fault. Each lies 15 Å from the nearest other, and the cell was strained to cancel its mean stress, except along the line. The two cores are chemically unlike. One dislocation takes the defect.", "method": "Plane-wave PAW DFT in our DFT code, at 0 K, with no vibrations or spin–orbit coupling. Every run has a cutoff of 330 eV (the middle of its fade, and below the program's default for many elements) and Gaussian smearing of 0.01 eV. r²SCAN relaxed the structures, at its own lattice. The values in HSE06 and a dielectric-dependent r²SCAN hybrid (15.3% exact exchange, which is 1/ε∞ in r²SCAN) are single points on those. Each supercell's energy follows our DFT code's search for lower electronic states, magnetic ones included. The reference is a perfect supercell of 576 atoms with the same length along the line. Forces are under 0.02 eV/Å, at the k-point (¼, ¼, ¼). Charged cells have Kumagai and Oba's correction, with r²SCAN's static permittivity (a mean of 9.8), and the two cells are aligned by the potential at the atoms farthest from the cores. A charge counts only where our own test finds its carriers bound to the defect, and not spread through the cell or along a core. A carrier that only a hybrid's own relaxation would trap is missed.", "search": "At the core the learned potential PET-MAD made 65 relaxations, from unlike sites and from random leaps. At each charge of the main search another learned potential relaxed 45 starts. DFT relaxed 20 structures: the lowest of those and some sites picked for their strain or bonding, and at other charges its own lowest and some with a bond opened. The perfect crystal was searched likewise, with 3 in DFT.", "known_errors": "This kind of calculation missed its small check against measurements. In Si, r²SCAN binds neutral O 44% and neutral B 90% more strongly than measured, and neutral Au 53% more weakly, though measurements average over sites. A weaker check of sites, mostly against images of nitride alloys, passed with 9 of 10: in eight cases in GaN, AlN and diamond (four from one experiment) r²SCAN puts the solute on the observed side of the core, as its size alone would, and in GaN it picks the dislocation that gathers more Al, but not the one that gathers more Mg. Binding energies in other hosts, and the charge levels, are unchecked. In 15 repeats, a cell with 1.8 times the atoms changed r²SCAN's binding by 0.025 eV (3%) on average, and by up to 0.08 eV (20%) for a charged dopant in GaAs. In 5, a longer line changed it by 0.016 eV (1%) on average. In 29 random cases, two searches from different seeds, one twice as wide and neither with exchanges of atoms, gave main values within 0.05 eV in 25. For a vacancy and an interstitial in SiC they differed by 0.6 and 0.7 eV (19 and 66%). In 6 cases the energy at some charge differed by over 0.1 eV, so the other charges and the levels are less sure. On 67 bindings in 14 semiconductors, r²SCAN in VASP differed by 0.024 eV (2%) on average, and at most by 0.18 eV (43%), for Cu in InP. That leaves out five in which VASP ended in another spin state, and those in which it gave no value. In 58 tests of r²SCAN, PBEsol and RPBE on small cells, these settings gave forces within 0.5% of those at 600 eV with the default cores.", "charge": {"at_the_core": 0, "in_the_perfect_crystal": 0}, "binding_energy_eV": {"r²SCAN": 1.02, "HSE06": 1.0, "dielectric-dependent r²SCAN hybrid": 1.03}, "agreement": "All find attraction. They span 0.03 eV, or 3% of their mean size.", "by_charge": {"+2": {"r²SCAN at the core": "leaves holes in a band", "r²SCAN in the perfect crystal": "leaves holes in a band"}, "0": {"r²SCAN at the core": "4 C at 2.10–2.16 Å, 0.0 μB", "r²SCAN in the perfect crystal": "4 C at 2.09 Å, 0.0 μB", "binding_eV": {"r²SCAN": 1.02, "HSE06": 1.0}}, "−1": {"r²SCAN at the core": "4 C at 2.06–2.32 Å, 1.0 μB, but not stable while the clean core is neutral, so the core itself may hold these carriers", "r²SCAN in the perfect crystal": "not calculated"}, "−2": {"r²SCAN at the core": "4 C at 2.05–2.35 Å, 0.0 μB, but not stable while the clean core is neutral, so the core itself may hold these carriers", "r²SCAN in the perfect crystal": "leaves electrons in a band"}}, "charge_levels": {"about": "Transitions between the charges that count, in eV above the perfect crystal's valence edge, so with no shallow, hydrogen-like ones. HSE06 has only the charges that r²SCAN makes stable in or near its gap, at the core or in the crystal. The core's are given only within the window in which the clean core stays neutral, as judged by the clean array's bands and by opening a bond to trap two carriers.", "r²SCAN": {"crystal's_gap": 1.72, "in_the_perfect_crystal": "none found", "window": [0.52, 1.72], "at_the_core": "none found", "binding_eV_with_the_Fermi_level_at_the_window's_ends": [1.02, 1.02]}, "HSE06": {"crystal's_gap": 2.23, "in_the_perfect_crystal": "none found", "window": [0.55, 2.23], "at_the_core": "none found", "binding_eV_with_the_Fermi_level_at_the_window's_ends": [1.0, 1.0]}}, "by_place": {"about": "r²SCAN's binding at each unlike place that it relaxed, with the charge 0 there and in the perfect crystal.", "columns": ["x from the core's middle (Å)", "y", "the clean site's volume (% over the crystal's)", "nearest atoms", "binding (eV)"], "rows": [[1.8, 3.1, 6.6, "4 C at 2.10–2.16 Å", 1.02], [-0.9, 3.1, 5.5, "4 C at 2.10–2.16 Å", 0.85], [-0.8, 3.1, 5.9, "4 C at 2.11–2.14 Å", 0.79], [3.0, 0.7, 6.8, "4 C at 2.05–2.17 Å", 0.67], [-0.4, 0.6, 5.1, "4 C at 2.06–2.22 Å", 0.58], [-8.8, -6.9, 0.2, "4 C at 2.09 Å", 0.03, "between the dislocations"], [-1.7, -4.5, -4.6, "4 C at 2.04–2.07 Å", -0.69]]}, "structures_in_r²SCAN": {"about": "Of the main states. Atoms are given in Å from the guest, with z along the line, and at the core y normal to {111}. The crystal's nearest neighbours are 1.89 Å apart. A Löwdin charge depends on its basis, and suits only a comparison of the two places.", "clean_core": {"period_ang": 6.16, "in_6.16_ang_of_line": {"rings_of_3_4_5_or_7_atoms": {"5": 4, "7": 8}, "atoms_without_their_four_usual_neighbours": {"C bonded to 1 C and 3 Si": 4}}, "shortest_and_longest_bonds_ang": {"Si–C": [1.82, 2.01], "C–C": [1.68, 1.69]}, "least_and_greatest_bond_angle_deg": [92, 136]}, "at_the_core": {"ang_from_the_core's_middle": 3.6, "side": "away from the extra half-plane (stretched)", "clean_site's_Voronoi_volume_percent_over_the_crystal's": 6.6, "clean_site's_neighbours": {"C": 4}, "electron's_potential_energy_at_the_clean_site_over_the_far_atoms'_eV": -0.34, "nearest_atoms": "4 C at 2.10–2.16 Å", "ang_off_its_site": 0.06, "host_atoms_that_moved_over_0.3_bonds": 0, "Lowdin_charge_e": 1.09, "moment_added_to_the_cell_muB": 0.0, "atoms": ["Sn 0.00 0.00 0.00", "C 1.12 -0.60 1.68", "C 1.15 -0.60 -1.68", "C 0.02 2.15 0.01", "C -2.05 -0.65 0.13", "Si 0.13 0.10 -3.10", "Si -2.74 0.05 -1.48", "Si 1.22 -2.46 1.47", "Si 0.13 0.10 3.14", "Si -0.88 2.67 -1.54", "C 0.39 -3.18 -0.22", "Si -0.88 2.67 1.57", "Si -2.75 0.05 1.68", "Si 2.85 0.11 1.55", "Si 1.84 2.68 0.00", "Si 2.87 0.12 -1.56", "Si 1.37 -2.47 -1.64"]}, "in_the_perfect_crystal": {"nearest_atoms": "4 C at 2.09 Å", "ang_off_its_site": 0.0, "host_atoms_that_moved_over_0.3_bonds": 0, "Lowdin_charge_e": 1.09, "moment_added_to_the_cell_muB": 0.0, "relaxation_volume_from_the_cell's_pressure_ang3": 9.6, "atoms": ["Sn 0.00 0.00 0.00", "C 0.99 -0.70 -1.70", "C 0.99 -0.70 1.70", "C 0.00 2.09 0.00", "C -1.97 -0.70 0.00", "Si 0.01 -0.01 3.12", "Si 0.01 -0.01 -3.12", "Si -2.72 -0.01 -1.56", "Si -2.72 -0.01 1.56", "Si -0.90 2.56 -1.56", "Si -0.90 2.56 1.56", "Si 1.80 2.56 0.00", "Si -1.82 -2.55 0.00", "Si 2.71 -0.01 -1.57", "Si 2.71 -0.01 1.57", "Si 0.91 -2.55 1.57", "Si 0.91 -2.55 -1.57"]}}, "run_times": ["r²SCAN relaxation of the host alone in the dipole's cell, with a search for lower electronic states, in our DFT code (576 atoms): 19 s on one H100.", "a search of a defect's sites and shapes, with the learned potential PET-MAD, 2 runs (576 atoms): 243 s each on 16 vCPUs (AMD EPYC).", "r²SCAN relaxation of the defect in the dipole's cell, with a search for lower electronic states, in our DFT code, 20 runs (576 atoms): 18 to 88 s each on one H100.", "relaxations with a learned potential, and not DFT, 7 runs (576 atoms): 4 to 12 s each on one shared H100.", "r²SCAN relaxation of the host after the guest has left, in the dipole's cell, with a search for lower electronic states, in our DFT code, 2 runs (576 atoms): 19 to 22 s each on one H100.", "HSE06 single point of the defect in the dipole's cell, with a search for lower electronic states, in our DFT code (576 atoms): 30 s on one H100.", "HSE06 single point of the host alone in the dipole's cell, with a search for lower electronic states, in our DFT code (576 atoms): 29 s on one H100.", "r²SCAN relaxation of carriers that the clean core traps, in the dipole's cell, with a search for lower electronic states, in our DFT code, 2 runs (576 atoms): 24 to 63 s each on one H100.", "dielectric-dependent r²SCAN hybrid single point of the defect in the dipole's cell, with a search for lower electronic states, in our DFT code (576 atoms): 40 s on one H100.", "dielectric-dependent r²SCAN hybrid single point of the host alone in the dipole's cell, with a search for lower electronic states, in our DFT code (576 atoms): 43 s on one H100.", "r²SCAN relaxation of the host alone in the perfect supercell, with a search for lower electronic states, in our DFT code (576 atoms): 245 s on 16 vCPUs (AMD EPYC).", "r²SCAN relaxation of the defect in the perfect supercell, with a search for lower electronic states, in our DFT code, 3 runs (576 atoms): 21 to 26 s each on one H100.", "HSE06 single point of the defect in the perfect supercell, with a search for lower electronic states, in our DFT code (576 atoms): 30 s on one H100.", "HSE06 single point of the host alone in the perfect supercell, with a search for lower electronic states, in our DFT code (576 atoms): 29 s on one H200.", "dielectric-dependent r²SCAN hybrid single point of the defect in the perfect supercell, with a search for lower electronic states, in our DFT code (576 atoms): 39 s on one H100.", "dielectric-dependent r²SCAN hybrid single point of the host alone in the perfect supercell, with a search for lower electronic states, in our DFT code (576 atoms): 36 s on one H200."]}